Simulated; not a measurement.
{"material": "amorphous Hf₀.₆Mg₀.₄O₁.₆ on monolayer WS₂", "family": "amorphous insulators on monolayer channels", "design": {"channel": "WS2", "host": "Hf", "guest": "Mg", "share": 0.4, "nitrogen": 0}, "what": "one cell of amorphous Hf₀.₆Mg₀.₄O₁.₆", "formula": "Hf24Mg16O64", "method": "Quenched from the melt with the learned potential PET-MAD, which also gave the vibrations, and relaxed with its cell in r²SCAN (our DFT code). The gap with vibrations is from one snapshot, so its difference from the gap at rest is noisy. A gap is at Γ. It passes over one filled level for every 20 anions, and up to as many empty ones that are spread over fewer than ten atoms. The optical permittivity is from r²SCAN in VASP.", "check_against_measurements": {"summary": "This method failed its check, against 20 barriers for holes by photoemission on MoS₂ and WS₂ of one or more layers. A change of insulator was 1.31 eV off (root mean square), where 0.5 was allowed and predicting no change gives 1.28. The values were 1.0 eV off, and the worst, one each of TiO₂ and ZnO, 2.5 eV. Three changes of channel on silica were 0.95 eV off, against 0.57. Six conduction edges by internal photoemission were from 0.4 eV too low to 1.4 eV too high. These figures are from before hydrogen was tethered to the anions in the melt. The channel's gap, which the barrier for electrons subtracts, is unchecked, as are the density, the permittivity and the bonds.", "properties": {}}, "caveats": ["By our own rule, a cell is partly crystallised if its cations' strongest Bragg peak is over half a perfect crystal's. Glassy ones have 0.15 to 0.4 of it, and some lie between.", "The hybrid's gaps of these glasses can miss those of real films by about 2 eV either way. Silica's is 9.9 eV against a measured 8.9 (Afanas'ev and Stesmans, 2000)."], "quench_ps": 15.0, "partly_crystallised": false, "density_g_cm3": 7.446, "optical_permittivity_zz": 3.707, "gap_ev": {"r2scan": 4.624, "hse06": 5.696, "dielectric_dependent_pbe0": 6.638, "dielectric_dependent_pbe0_with_vibrations": 6.282}, "cations": {"Hf": {"anions_around": 6.458, "median_bond_angstrom": 2.098}, "Mg": {"anions_around": 5.188, "median_bond_angstrom": 2.043}}, "largest_force_left_ev_angstrom": 0.043, "structure_from_learned_potential": {"lattice_angstrom": [[10.917, 0.0, 0.0], [0.0, 10.917, 0.0], [0.0, 0.0, 10.917]], "sites_fractional": [["O", 0.4058, 0.6935, 0.1544], ["O", 0.763, 0.6219, 0.2135], ["O", 0.9253, 0.9602, 0.423], ["O", 0.278, 0.9525, 0.7513], ["O", 0.4502, 0.5728, 0.551], ["O", 0.3136, 0.5311, 0.0011], ["Mg", 0.2159, 0.0275, 0.1808], ["Mg", 0.329, 0.9451, 0.9448], ["Hf", 0.8205, 0.9117, 0.5863], ["O", 0.1573, 0.9803, 0.347], ["Hf", 0.4643, 0.1612, 0.0263], ["O", 0.4547, 0.0637, 0.8684], ["O", 0.6702, 0.2147, 0.7725], ["Mg", 0.0617, 0.8224, 0.9698], ["Mg", 0.0946, 0.969, 0.7025], ["O", 0.671, 0.3332, 0.24], ["Hf", 0.3958, 0.6581, 0.4011], ["Mg", 0.2925, 0.9785, 0.4791], ["O", 0.372, 0.7788, 0.8977], ["O", 0.5486, 0.5482, 0.3424], ["Hf", 0.0698, 0.3259, 0.7321], ["Hf", 0.0769, 0.8129, 0.4004], ["Hf", 0.585, 0.4406, 0.4926], ["O", 0.8351, 0.0064, 0.1583], ["O", 0.577, 0.5246, 0.0889], ["O", 0.7225, 0.5183, 0.7658], ["Hf", 0.7891, 0.8966, 0.2984], ["O", 0.6391, 0.7445, 0.9405], ["O", 0.7171, 0.3623, 0.9542], ["O", 0.214, 0.7076, 0.3341], ["Hf", 0.6623, 0.691, 0.7691], ["O", 0.3665, 0.8168, 0.5241], ["O", 0.8969, 0.2781, 0.804], ["O", 0.5364, 0.7992, 0.6876], ["Mg", 0.3021, 0.3182, 0.3302], ["O", 0.1273, 0.1801, 0.133], ["Hf", 0.754, 0.8982, 0.0107], ["O", 0.116, 0.1363, 0.7786], ["O", 0.393, 0.0124, 0.1184], ["Hf", 0.9355, 0.6445, 0.1381], ["O", 0.1268, 0.8459, 0.5718], ["O", 0.6529, 0.8558, 0.1648], ["O", 0.441, 0.0288, 0.3924], ["Mg", 0.5941, 0.6785, 0.2204], ["Hf", 0.3096, 0.145, 0.7434], ["Hf", 0.5889, 0.3887, 0.8157], ["Hf", 0.2454, 0.5998, 0.1711], ["O", 0.4746, 0.3027, 0.4031], ["O", 0.9178, 0.0548, 0.9449], ["O", 0.673, 0.0509, 0.3376], ["Mg", 0.3628, 0.4855, 0.6848], ["O", 0.2565, 0.3319, 0.7136], ["Hf", 0.0597, 0.6762, 0.6737], ["Mg", 0.4984, 0.4153, 0.2283], ["O", 0.0565, 0.8075, 0.7957], ["O", 0.8931, 0.7852, 0.0217], ["O", 0.7558, 0.5018, 0.488], ["O", 0.5145, 0.7861, 0.3472], ["O", 0.1359, 0.2609, 0.3629], ["O", 0.5133, 0.3751, 0.6528], ["O", 0.012, 0.5053, 0.7392], ["O", 0.0997, 0.3277, 0.9246], ["Hf", 0.3478, 0.7865, 0.707], ["Hf", 0.5535, 0.1475, 0.4764], ["O", 0.38, 0.2873, 0.1533], ["O", 0.2792, 0.1722, 0.9418], ["O", 0.8747, 0.2662, 0.0992], ["Mg", 0.8157, 0.2075, 0.6489], ["O", 0.2408, 0.6341, 0.6866], ["Hf", 0.2636, 0.3525, 0.0092], ["Mg", 0.5005, 0.9374, 0.2473], ["O", 0.6632, 0.0037, 0.5863], ["Mg", 0.8297, 0.6372, 0.4053], ["O", 0.159, 0.4296, 0.1495], ["O", 0.4508, 0.3258, 0.9238], ["O", 0.9789, 0.6807, 0.5057], ["O", 0.646, 0.1425, 0.0655], ["Mg", 0.8533, 0.3603, 0.4438], ["O", 0.9763, 0.2815, 0.5669], ["O", 0.9058, 0.2143, 0.3371], ["Hf", 0.0266, 0.3142, 0.217], ["O", 0.8858, 0.5258, 0.0124], ["Mg", 0.5849, 0.0491, 0.7485], ["O", 0.9313, 0.7691, 0.2843], ["O", 0.811, 0.7759, 0.7074], ["O", 0.1083, 0.6949, 0.0946], ["O", 0.9306, 0.0513, 0.6321], ["O", 0.159, 0.964, 0.014], ["Hf", 0.0434, 0.1285, 0.4654], ["Hf", 0.7604, 0.171, 0.2226], ["Mg", 0.5516, 0.8582, 0.5091], ["Hf", 0.0805, 0.1303, 0.9613], ["O", 0.7083, 0.0004, 0.8701], ["Hf", 0.7488, 0.4496, 0.1179], ["O", 0.7359, 0.8025, 0.4533], ["O", 0.3267, 0.4978, 0.3068], ["O", 0.4526, 0.1188, 0.6282], ["O", 0.4937, 0.5647, 0.8137], ["Mg", 0.8687, 0.4577, 0.8504], ["Hf", 0.4639, 0.6431, 0.9809], ["O", 0.7033, 0.2645, 0.5081], ["Hf", 0.7808, 0.1798, 0.9223], ["O", 0.1934, 0.1025, 0.5674], ["O", 0.9292, 0.4696, 0.2612]]}, "structure_after_r2scan": {"lattice_angstrom": [[10.816, 0.241, -0.002], [0.241, 10.599, 0.018], [-0.002, 0.018, 11.088]], "sites_fractional": [["O", 0.4065, 0.7083, 0.153], ["O", 0.7676, 0.6546, 0.2208], ["O", 0.9155, 0.9515, 0.4111], ["O", 0.276, 0.9512, 0.7489], ["O", 0.4409, 0.5788, 0.5519], ["O", 0.3139, 0.5356, 0.0114], ["Mg", 0.2261, 0.0411, 0.1898], ["Mg", 0.319, 0.9563, 0.9455], ["Hf", 0.8399, 0.9061, 0.5769], ["O", 0.1545, 0.9879, 0.3579], ["Hf", 0.4729, 0.1592, 0.0199], ["O", 0.4612, 0.0662, 0.8587], ["O", 0.6716, 0.2112, 0.7668], ["Mg", 0.0393, 0.8571, 0.9785], ["Mg", 0.0871, 0.9762, 0.7164], ["O", 0.6712, 0.3111, 0.2265], ["Hf", 0.3941, 0.6659, 0.4003], ["Mg", 0.3035, 0.0005, 0.4795], ["O", 0.3726, 0.7875, 0.8981], ["O", 0.5506, 0.551, 0.3445], ["Hf", 0.0681, 0.3266, 0.7211], ["Hf", 0.0742, 0.8104, 0.4084], ["Hf", 0.5819, 0.4417, 0.4987], ["O", 0.8445, 0.9746, 0.1626], ["O", 0.5791, 0.5304, 0.0974], ["O", 0.728, 0.5099, 0.7807], ["Hf", 0.7822, 0.8543, 0.2882], ["O", 0.639, 0.7418, 0.9384], ["O", 0.7122, 0.3448, 0.9664], ["O", 0.2216, 0.7198, 0.3332], ["Hf", 0.6795, 0.6907, 0.7721], ["O", 0.3533, 0.8256, 0.5291], ["O", 0.9016, 0.2705, 0.8081], ["O", 0.5462, 0.7911, 0.6856], ["Mg", 0.3121, 0.3019, 0.331], ["O", 0.1559, 0.2163, 0.1268], ["Hf", 0.7412, 0.8936, 0.0099], ["O", 0.1154, 0.142, 0.7886], ["O", 0.3972, 0.0161, 0.1088], ["Hf", 0.9516, 0.6367, 0.1352], ["O", 0.057, 0.8618, 0.5832], ["O", 0.6372, 0.8568, 0.158], ["O", 0.4152, 0.0717, 0.3626], ["Mg", 0.586, 0.682, 0.2193], ["Hf", 0.3108, 0.1432, 0.7389], ["Hf", 0.5874, 0.3888, 0.8199], ["Hf", 0.245, 0.6165, 0.1708], ["O", 0.4801, 0.3111, 0.4046], ["O", 0.9277, 0.0379, 0.9405], ["O", 0.6649, 0.0405, 0.3262], ["Mg", 0.3557, 0.4856, 0.6835], ["O", 0.2538, 0.3328, 0.7022], ["Hf", 0.0449, 0.6827, 0.6867], ["Mg", 0.4973, 0.4132, 0.2341], ["O", 0.0628, 0.8146, 0.8108], ["O", 0.8835, 0.7723, 0.0189], ["O", 0.7524, 0.5011, 0.4994], ["O", 0.515, 0.7991, 0.3548], ["O", 0.1377, 0.2616, 0.363], ["O", 0.5131, 0.3762, 0.6583], ["O", 0.0046, 0.5074, 0.7462], ["O", 0.1005, 0.347, 0.9203], ["Hf", 0.3544, 0.7794, 0.7099], ["Hf", 0.5574, 0.14, 0.4642], ["O", 0.3892, 0.2867, 0.1506], ["O", 0.2812, 0.175, 0.9371], ["O", 0.9035, 0.2378, 0.096], ["Mg", 0.8133, 0.2213, 0.6462], ["O", 0.2343, 0.6404, 0.6915], ["Hf", 0.2597, 0.354, 0.0141], ["Mg", 0.5021, 0.9528, 0.247], ["O", 0.6669, 0.994, 0.5737], ["Mg", 0.8507, 0.6171, 0.4107], ["O", 0.1149, 0.4739, 0.1548], ["O", 0.4462, 0.331, 0.9231], ["O", 0.0061, 0.6548, 0.5034], ["O", 0.6612, 0.1089, 0.0535], ["Mg", 0.8442, 0.3542, 0.4345], ["O", 0.9714, 0.2934, 0.5627], ["O", 0.9086, 0.2037, 0.3351], ["Hf", 0.028, 0.3196, 0.2252], ["O", 0.8815, 0.5126, 0.0246], ["Mg", 0.5888, 0.0413, 0.7351], ["O", 0.9515, 0.7486, 0.2894], ["O", 0.834, 0.758, 0.6997], ["O", 0.1082, 0.7221, 0.0948], ["O", 0.9213, 0.0659, 0.6221], ["O", 0.1553, 0.9851, 0.0295], ["Hf", 0.0393, 0.1213, 0.4661], ["Hf", 0.7767, 0.1462, 0.2164], ["Mg", 0.5745, 0.838, 0.5161], ["Hf", 0.0719, 0.1517, 0.9686], ["O", 0.7177, 0.9826, 0.8515], ["Hf", 0.7443, 0.4456, 0.1235], ["O", 0.749, 0.7851, 0.4576], ["O", 0.3268, 0.4968, 0.2974], ["O", 0.4474, 0.1046, 0.611], ["O", 0.4906, 0.57, 0.8146], ["Mg", 0.8796, 0.4488, 0.8654], ["Hf", 0.4624, 0.6484, 0.9816], ["O", 0.699, 0.2607, 0.504], ["Hf", 0.783, 0.1631, 0.9101], ["O", 0.1866, 0.1077, 0.5757], ["O", 0.8949, 0.4562, 0.275]]}, "run_times": ["r²SCAN and HSE06 on the channel in our DFT code, 2 runs (3 to 12 atoms): 22 to 28 s each on 16 vCPUs (AMD EPYC, Intel Xeon).", "melt, quench and vibrations of the glass with PET-MAD, 6 runs (104 atoms): 1,534 to 2,556 s each on 4 vCPUs (AMD EPYC).", "r²SCAN relaxation of the glass in our DFT code, 6 runs (104 atoms): 89 to 651 s each on 16 vCPUs (AMD EPYC, Intel Xeon).", "levels of the glass in our DFT code, once with HSE06 and twice with dielectric-dependent PBE0, 6 runs (104 atoms): 507 to 1,567 s each on 16 vCPUs (AMD EPYC, Intel Xeon).", "melt and quench of the film with PET-MAD, 16 runs (129 atoms): 1,601 to 2,731 s each on 4 vCPUs (AMD EPYC).", "relaxation of the sheet on the film with PET-MAD and D3, 16 runs (165 atoms): 319 to 992 s each on 4 vCPUs (AMD EPYC).", "r²SCAN+rVV10 relaxation of the stack in our DFT code, 16 runs (165 atoms): 70 to 159 s each on 16 vCPUs (AMD EPYC, Intel Xeon)."]}